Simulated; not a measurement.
{"property": "binding energies and charge levels of a defect pair", "host": "germanium", "formula": "Ge", "space_group": "Fd-3m", "defect": "As on a site of Ge next to an interstitial O", "symbol": "As_Ge–O_i", "method": "The defects' values and the gaps are calculated by DFT, and not measured. The main ones are the hybrid HSE06's, with r²SCAN's beside them where those were obtained. The program is the DFT code, a plane-wave PAW code, at 420 eV, with one mean-value k-point in each supercell. In every functional the cell is held at r²SCAN's lattice, and the host's sites and the distances between them are r²SCAN's. At each charge r²SCAN relaxed many starts in the small cell (sites, bonds made or broken, spins and random moves), and the best of those in the main cell. HSE06 then relaxed the best few at the charges that might be stable, with further starts where a carrier might settle on one atom. In the main cell the lowest states' energies add r²SCAN's change from that k-point to a 2×2×2 mesh. Charged cells have Kumagai and Oba's correction (Phys. Rev. B 89, 195205), by our own code, with the static permittivity. Band edges are the perfect crystal's in the same functional, a hybrid's from a coarse mesh plus r²SCAN's change to a fine one, and they aren't shifted to the measured gap. As a check of the size, r²SCAN's lowest structures were relaxed again in the large cell. There is no spin–orbit coupling, dispersion term or vibrational energy. Each run's spin is collinear and fixed. Open shells with no net spin were tried only on dangling bonds in a covalent crystal, or where some moments had turned over by themselves. Holes on separate anions were mostly tried only with parallel spins, so their net spin is undecided.", "known_error": "Against 60 measured levels of pairs, most of them in Si and none a deep one in an oxide, this method's HSE06 missed by 0.09 eV on average and by at most 0.42, so close levels or spins may be in the wrong order, and 14 of the 60 came out metastable or at or beyond a band's edge. Against 18 measured binding energies HSE06 missed by 0.21 eV on average and by at most 0.74, nearly always binding too strongly. Other functionals' values weren't checked against measurements. Levels in wide-gap oxides and nitrides are probably less sure, since they move with the share of exact exchange. The large cell moved about 95% of r²SCAN's levels and bindings by 0.09 eV or less, though it tends to move a layered host's further. Searching 61 defects again, with three times the random moves, found a lower state in HSE06 for 5 of them, by 0.2 to 0.5 eV, and at 7 of 183 stable charges.", "definitions": "The two parts are nearest neighbours of their kinds of site, and an interstitial lies beside its partner or on an atom beside it. A binding energy is the separate parts' energy less the pair's, so it's positive where they attract. At a fixed charge the parts share it in the cheapest way that their counted states allow, which may leave a hole (h⁺) or an electron (e⁻) to the crystal. At a given Fermi level each has its own stable charge, and electrons come and go at that level. A neutral defect is the lowest of its neutral state and its charged ones with their carriers given to the crystal, at the band's edge or self-trapped. Each charge has the lowest sites, shape and spin that were found for it, so a level may join states on unlike sites. Levels are thermodynamic. Stable charges, structures and unlabelled values are HSE06's. A level at or just beyond an edge is of a localised state, and may lie inside the real gap, above all where HSE06's is too narrow. Another functional's values are for the same charges, from its own valence band, and may lie outside its own gap. They're left out where no such state was obtained in it, or its lowest isn't counted. A state isn't counted if a carrier has over 30% of its weight spread on the far half of the atoms, so shallow, hydrogen-like levels are missing, and such a donor or acceptor shows as charged across the gap. Nor is one in which the host breaks down at an extreme charge, by joining its anions with more holes than the parts bring or by further atoms leaving their sites, though most that have a milder charge's shape do count, as do most pairs with v_O at +2. Such states weren't searched in full. A state's energy is its cell's less the perfect cell's, with its electrons exchanged at the valence band's top and no reservoir for its atoms. Its nearest atoms are in Å from its middle. An atom's moment is the spin in its share of the cell, which can be a neighbour's dangling bond's. A small v is a vacancy.", "notes_with_values_in_HSE06_unless_they_name_another_method": [], "band_gap_eV": {"HSE06": 0.75, "r2SCAN": 0.35}, "binding_energies": {"at_fixed_charge": [{"reaction": "As_Ge(+1) + O_i(0) → As_Ge–O_i(+1)", "binding_eV": {"HSE06": 0.16, "r2SCAN": 0.15, "r2SCAN_in_the_large_cell": 0.16}}], "by_fermi_level_in_HSE06": [{"fermi_level": "the valence band's top", "reaction": "As_Ge(+1) + O_i(0) → As_Ge–O_i(+1)", "binding_eV": {"HSE06": 0.16}}, {"fermi_level": "mid-gap", "reaction": "As_Ge(+1) + O_i(0) → As_Ge–O_i(+1)", "binding_eV": {"HSE06": 0.16}}, {"fermi_level": "the conduction band's bottom", "reaction": "As_Ge(+1) + O_i(0) → As_Ge–O_i(+1)", "binding_eV": {"HSE06": 0.16}}], "between_neutral_defects_in_HSE06": {"binding_eV": {"HSE06": 0.16}, "with_their_carriers_in_the_crystal": ["As_Ge–O_i(+1)", "As_Ge(+1)"]}}, "stable_charges_in_HSE06": [1], "charge_transition_levels": [], "parts_alone": {"As_Ge": {"stable_charges_in_HSE06": [1], "charge_transition_levels": []}, "O_i": {"stable_charges_in_HSE06": [0], "charge_transition_levels": []}}, "states": [{"method": "HSE06, with r²SCAN's change to the finer mesh in its energy", "charge": 1, "stable_for_fermi_levels_eV": [0.0, 0.75], "net_spin_μB": 0, "structure": "One O lies between the sites, with 2 Ge at 1.75 to 1.78 Å. One As lies on a 4-fold site of Ge, with 4 Ge at 2.44 to 2.51 Å and 1 O at 2.88 Å. Those two atoms are 2.88 Å apart. Of the host's other atoms, these have drawn apart: Ge–Ge from 2.46 to 3.32 Å.", "energy_eV": {"HSE06": -1127.355}, "of_which_Kumagai_Oba_correction_eV": 0.089, "nearest_atoms": ["O 0.95 -0.08 1.08", "As -0.95 0.08 -1.08", "Ge 0.36 -1.51 0.26", "Ge 2.26 0.43 2.16", "Ge -2.36 -1.34 -2.48", "Ge -2.23 1.55 0.51", "Ge 0.63 1.55 -2.35", "Ge 0.67 1.69 3.49", "Ge 3.58 1.65 0.53", "Ge -0.91 -2.79 1.92"], "next_state_found": {"method": "HSE06", "higher_by_eV": {"HSE06": 0.42}, "net_spin_μB": 0, "structure": "One O lies between the sites, with 1 As at 1.74 Å and 1 Ge at 1.80 Å. One As lies 0.48 Å from a 4-fold site of Ge, with 1 O at 1.74 Å and 3 Ge at 2.47 to 2.48 Å. Those two atoms are 1.74 Å apart."}}, {"method": "HSE06, with r²SCAN's change to the finer mesh in its energy", "charge": -1, "stable_for_fermi_levels_eV": null, "net_spin_μB": 0, "structure": "One As lies on a 4-fold site of Ge, with 4 Ge at 2.47 to 2.97 Å. One O lies between the sites, with 2 Ge at 1.84 to 1.97 Å. Those two atoms are 4.80 Å apart.", "energy_eV": {"HSE06": -1125.456}, "of_which_Kumagai_Oba_correction_eV": 0.043}], "search": {"charges_tried": [-1, 0, 1, 2, 3], "r2SCAN_relaxations_in_the_small_cell": 289, "r2SCAN_relaxations_in_the_main_cell": 21, "HSE06_relaxations": 6}, "host_crystal": {"lattice": "relaxed in r²SCAN", "primitive_cell_Å": ["0.0000 2.8377 -2.8377", "-2.8373 -2.8377 0.0000", "0.0000 2.8377 2.8377"], "atoms_Å": ["Ge -2.1280 0.7094 -2.1283", "Ge -0.7093 2.1283 2.1283"], "static_permittivity_in_r2SCAN_xx_yy_zz": [17.6, 17.6, 17.6], "supercells": {"small": {"atoms": 64, "nearest_image_Å": 11.3}, "main": {"atoms": 216, "nearest_image_Å": 17.0, "matrix": [[3, 6, 3], [3, 0, 3], [3, 0, -3]], "k_point": [0.23, -0.23, -0.25]}, "large": {"atoms": 440, "nearest_image_Å": 23.7}}}, "run_times": ["search of many r²SCAN relaxations, four at a time, in the small cell, 10 runs (64 to 65 atoms): 1,184 to 2,821 s each on 16 vCPUs (AMD EPYC).", "r²SCAN relaxation, in the main cell: 79 s on 32 vCPUs (AMD EPYC).", "r²SCAN relaxation, in the main cell, 21 runs: 7 to 19 s each on one H100.", "HSE06 band edges, in the primitive cell (2 atoms): 10 s on 32 vCPUs (AMD EPYC).", "r²SCAN band edges, in the primitive cell, 2 runs (2 atoms): 6 to 20 s each on 32 vCPUs (AMD EPYC).", "HSE06 relaxation, in the main cell, 7 runs: 16 to 21 s each on one H100.", "r²SCAN single point, in the main cell on 2×2×2 k-points: 239 s on 32 vCPUs (AMD EPYC).", "r²SCAN single point, in the main cell on 2×2×2 k-points, 9 runs: 11 to 20 s each on one H100.", "r²SCAN single point, in the main cell, 4 runs: 5 s each on one H100.", "r²SCAN relaxation, in the large cell, 2 runs: 14 to 21 s each on one H100."]}